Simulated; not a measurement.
{"formula": "Ba2ZnSe3", "space_group": "Pnma", "property": "surface energy and band edges", "of": {"face": "(1 0 0)", "termination": "Ba, with Se at 0.40 Å, half a plane of Ba at 1.54 Å, Se at 2.15 Å, Zn at 2.56 Å and Se at 3.75 Å beneath it as cut"}, "method": {"name": "r²SCAN+rVV10 on a slab, with HSE06 for the band edges that are marked so", "program": "dft", "known_error": "In our tests on ten faces, ionisation energies were on average 0.4 eV off in HSE06 and 0.8 in r²SCAN, and up to 1.1 and 1.7 too low (MgO), and seven faces' affinities 0.3 and 0.4 eV off on average, and up to 0.9 and 1.2; the surface energy is untested."}, "notes": ["The band edges are the crystal's own, and leave out the face's states in the gap.", "The cut isn't flat, but goes round some atoms.", "The cut breaks 15.4 Ba–Se (3.27 to 3.45 Å) bonds per nm², for the two new faces together.", "The slab is bare and stoichiometric. A learned potential (PET-OMat) chose its cut and starting positions, from which r²SCAN+rVV10 relaxed it, with its middle held. A reconstruction may have been missed.", "The remaining notes are on the crystal's structure and ground state.", "The gap in r²SCAN+rVV10 is typically 20 to 30% too narrow, by our tests."], "caution": "Some of these results are doubtful; see the notes after them.", "values": {"surface_energy_J_per_m2": 0.72, "ionisation_energy_eV": 3.06, "electron_affinity_eV": 0.94, "ionisation_energy_hse06_eV": 3.33, "electron_affinity_hse06_eV": 0.72, "gap_at_face_eV": 1.35, "filled_surface_states_above_valence_top_eV": 0.34, "empty_surface_states_below_conduction_bottom_eV": 0.43, "tensile_surface_stress_averaged_over_directions_N_per_m": -0.1, "outer_atoms_move_out_from_slab_middle_A": {"Ba": -0.28}}, "structure": {"cell": {"a": 9.105, "b": 4.402, "c": 17.648}, "sites": [["Ba", "4c", 0.0816, 0.25, 0.2121], ["Ba", "4c", 0.2505, 0.25, 0.9562], ["Zn", "4c", 0.1372, 0.25, 0.6355], ["Se", "4c", 0.1823, 0.25, 0.7731], ["Se", "4c", 0.375, 0.25, 0.5708], ["Se", "4c", 0.4934, 0.25, 0.1017]], "relaxed_in": "r²SCAN+rVV10", "starting_structure": "a calculated one from the Materials Project", "slab": {"atoms": 72, "thickness_A": 27.3, "surface_cell": {"a": 4.4, "b": 17.65, "gamma": 90.0}}}, "ground_state": {"method": "r²SCAN+rVV10", "program": "dft", "energy_above_hull_meV_per_atom": 0, "magnetic_order": "none"}, "notes_on_the_results": {"notes": ["The lowest of the face's empty states lies only 1.38 eV under the vacuum level, and so may reach well outside the face.", "Another cut of this face gives 0.76 J/m²."]}, "run_times": {"this_property": ["The learned potential PET-OMat, first guess at the structure, which DFT may not use (24 atoms): 12 s on 4 vCPUs (AMD EPYC).", "The learned potential PET-OMat, screening and relaxations of candidate slabs, 3 runs (at most 128 atoms): from 61 s (1 face) to 6.5 min (14 faces) on 16 vCPUs, summing to 9.0 min.", "r²SCAN+rVV10 single point, 13 runs (cell with vacuum): from 10 s (48 atoms, 3 k-points) to 1.8 min (72 atoms, 10 k-points) on 16 vCPUs, summing to 11 min.", "r²SCAN+rVV10 single point, 5 runs (24 atoms): from 20 s (30 k-points) to 71 s (6 k-points, cell with vacuum) on 4 vCPUs, summing to 3.7 min.", "r²SCAN+rVV10 single point (48 atoms, 10 k-points, cell with vacuum): 4 s on one H100 GPU.", "r²SCAN+rVV10 relaxation in a fixed cell, 2 runs (cell with vacuum): 84 s (48 atoms, 4 k-points, 4 steps) and 96 s (24 atoms, 8 k-points, 5 steps) on 4 vCPUs.", "r²SCAN+rVV10 relaxation in a fixed cell, 8 runs (cell with vacuum): from 32 s (48 atoms, 4 k-points, 5 steps) to 2.3 min (72 atoms, 4 k-points, 5 steps) on 16 vCPUs, summing to 8.7 min.", "r²SCAN+rVV10 single point with band energies, 5 runs (cell with vacuum): from 72 s (48 atoms, 15 k-points, bands at 21 k-points) to 6.3 min (72 atoms, 10 k-points, bands at 21 k-points) on 16 vCPUs, summing to 15 min.", "r²SCAN+rVV10 single point with band energies (24 atoms, 18 k-points, bands at 1 k-point): 17 s on 4 vCPUs (AMD EPYC).", "HSE06 single point (24 atoms, 18 k-points): 29 s on 32 vCPUs (Intel Xeon).", "HSE06 single point, 5 runs (cell with vacuum): from 64 s (24 atoms, 6 k-points) to 4.4 min (48 atoms, 3 k-points) on 16 vCPUs, summing to 12 min.", "Together these used 15 vCPU-hours and 4 s of an H100.", "These runs were for 5 cuts of its faces together."]}}